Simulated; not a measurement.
{"formula": "CaZnTi2O6", "space_group": "C2/c", "property": "orbital make-up of the electronic states", "method": {"name": "r²SCAN, with Löwdin's projections of the states", "program": "our DFT code", "known_error": "In our tests on 61 crystals, our DFT code and VASP agreed within 0.05 eV on a centre and 1 point on a share nine times in ten, but another choice of orbitals often changes a share by 10 to 60% of itself, and typically moves a centre by 0.1 eV, or by 0.3 for an early metal's d and 0.7 for a metal's p."}, "notes": ["Our DFT code projects the states on free atoms' orbitals, made orthogonal by Löwdin's method, and our own script averages over energy, so counts and shares are approximate.", "A shell's centre is the mean energy of the middle 80% of its filled states, over all its element's atoms, and its marks are the means around their 10% and 90% points. Its count includes its share of the bonds, so a formally empty shell has one too.", "What a shell has below the lowest energy that is counted, as in the 2s bands of N, O and F, is left out, so its count can be short.", "In our tests against measurement (in arXiv:1505.05245 and arXiv:2007.11150), r²SCAN put the d states of Zn and Cd 1.6 to 3.2 eV too high.", "Energies are from the valence-band top, and states are counted down to −12 eV, or −17 for Zn 3d. A shell may have gaps between its marks, so its centre is a mean and needn't be a level. Weight in a distant band can pull a mark far out, and the centre too.", "The shares of the highest filled and the lowest empty state are means over any states that are degenerate with them. Those within 0.3 eV can differ, since a flatter band nearby can outweigh that state.", "The rest of the states lies in shells that aren't named, such as most elements' outer s, or in no orbital, as between the atoms. Most metals' empty p shells aren't projected on, so their neighbours' counts and shares take in part of that weight.", "The empty d shell of Ca is projected on for the shares, and not for the counts.", "The d shell of Ca is wide enough to take in part of the neighbours' states, so its weight in the filled states can be too high.", "The remaining notes are on the crystal's structure and ground state.", "In a wide-gap oxide of Ti, V, Nb, Ta, Mo or W, the gap in r²SCAN is typically 0 to 15% below the measured edge of absorption, by our tests."], "structure": {"cell": {"a": 9.318, "b": 10.58, "c": 6.095, "beta": 114.59}, "sites": [["Ca", "4e", 0, 0.1013, 0.25], ["Zn", "4e", 0, 0.7995, 0.25], ["Ti", "8f", 0.1505, 0.4185, 0.1846], ["O", "8f", 0.1033, 0.2602, 0.0761], ["O", "8f", 0.1161, 0.4509, 0.4613], ["O", "8f", 0.1348, 0.0752, 0.6763]], "relaxed_in": "r²SCAN", "starting_structure": "a calculated one from the Alexandria database"}, "values": {"filled_shells": {"Zn 3d": {"electrons_per_atom": 9.9, "centre_eV": -4.19, "lower_mark_eV": -4.8, "upper_mark_eV": -1.5}, "Ti 3d": {"electrons_per_atom": 2.0, "centre_eV": -2.77, "lower_mark_eV": -4.1, "upper_mark_eV": -1.1}, "O 2p": {"electrons_per_atom": 5.0, "centre_eV": -2.05, "lower_mark_eV": -4.1, "upper_mark_eV": -0.5}}, "shares_within_0.3_eV_of_the_valence_band_top_percent": {"O 2p": 88, "Zn 3d": 8, "Ti 3d": 2, "Ca 3d": 1, "the rest": 2}, "shares_within_0.3_eV_of_the_conduction_band_bottom_percent": {"Ti 3d": 83, "O 2p": 12, "Ca 3d": 2, "the rest": 4}, "shares_of_the_highest_filled_state_percent": {"O 2p": 89, "Zn 3d": 9, "Ti 3d": 1, "the rest": 1}, "shares_of_the_lowest_empty_state_percent": {"Ti 3d": 84, "O 2p": 10, "Ca 3d": 2, "the rest": 4}}, "ground_state": {"method": "r²SCAN", "program": "our DFT code", "energy_above_hull_meV_per_atom": 58, "magnetic_order": "none"}, "run_times": {"this_property": ["Our DFT code, r²SCAN single point with density of states, 2 runs (20 atoms, 80 k-points, 810-point k-mesh for the density of states): 43 to 45 s each on 16 vCPUs (AMD EPYC).", "Of these, the runs added for the analysis of the shells (methods run: r²SCAN) used 11 vCPU-minutes.", "Of these, the runs added for the analysis of the band edges (methods run: r²SCAN) used 12 vCPU-minutes.", "A calculation may also rest on runs that weren't added for it."]}}